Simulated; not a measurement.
{"formula": "ZrIrPdGa", "space_group": "I-4m2", "property": "Bader charges", "method": {"name": "r²SCAN, with Bader's analysis of the density", "program": "our DFT code", "known_error": "In our tests on over 100 crystals, our DFT code's and VASP's mean charges of an element differed by 0.01 e in the median, and by about 0.3 e at most, in perchlorates, where our DFT code's match a calculation with all the electrons."}, "notes": ["A Bader charge is not an oxidation state: in a salt it's usually smaller, and in an alloy it also counts how the atoms share the space.", "Our own script averages the atoms' charges, and gives any maximum of the density on a bond between two like atoms of a non-metal or metalloid to those atoms.", "Electrons between the atoms, as in an electride, count as an atom's unless the density has a maximum there.", "The values leave out spin–orbit coupling."], "structure": {"cell": {"a": 4.116, "c": 7.55}, "sites": [["Zr", "2a", 0, 0, 0], ["Ir", "2c", 0, 0.5, 0.25], ["Pd", "2d", 0, 0.5, 0.75], ["Ga", "2b", 0, 0, 0.5]], "relaxed_in": "r²SCAN", "starting_structure": "a calculated one from the Alexandria database"}, "values": {"mean_charges_e": {"Zr": 1.72, "Ir": -1.34, "Pd": -0.64, "Ga": 0.26}, "mean_basin_volumes_Å3": {"Zr": 12.2, "Ir": 21.2, "Pd": 17.1, "Ga": 13.4}}, "ground_state": {"method": "r²SCAN", "program": "our DFT code", "energy_above_hull_meV_per_atom": 64, "magnetic_order": "none"}, "run_times": {"this_property": ["Our DFT code, r²SCAN single point with Bader charges (4 atoms, 3,456 k-points): 27 s on 4 vCPUs (AMD EPYC)."]}}